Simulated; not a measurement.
{"formula": "NaLiReF6", "space_group": "P-31c", "property": "relaxed structure and formation energy", "method": {"name": "r²SCAN", "program": "dft", "known_error": "On oxides and halides in our tests, it missed measured formation enthalpies by 0.07 eV per atom and volumes by 1% on average. Its competing phases and elements may have used any of our builds. Put on one zero, their energies agreed within 0.13 meV per atom in nine of ten, but about one magnetic run in fifty ended in another state."}, "notes": ["A learned potential took the relaxation's first steps, and DFT finished it. No distortion of lower symmetry was looked for, except any that an order of spins or orbitals brings, so the crystal may be unstable against one.", "The values with spin–orbit coupling rest on a further run, with no atom moved and the spins started along c. All the others leave it out.", "The hull is built from a list of measured and predicted phases of these elements, in the same method. Most of those were relaxed by a learned potential and then loosely by DFT, which in a few left the potential's cell as it was.", "In our tests the cohesive energies of 22 transition metals missed by 0.4 eV per atom on average, and a compound carries its elements' errors in proportion.", "The formation energy is relative to bcc Na, bcc Li, hcp Re and F₂ molecules.", "Our list of phases has no other structure of this formula, so none was compared.", "With spin–orbit coupling a gap in r²SCAN is usually too narrow, so it needn't be nearer the real one than the gap without.", "The magnetic orders were compared without spin–orbit coupling, which is strong on Re, and can change which is lowest.", "r²SCAN can choose the wrong magnetic order, or give one to a crystal that really has none."], "caution": "Some of these results are doubtful; see the notes after them.", "structure": {"cell": {"a": 5.23, "c": 9.679}, "sites": [["Na", "2b", 0, 0, 0], ["Li", "2c", "1/3", "2/3", 0.25], ["Re", "2d", "2/3", "1/3", 0.25], ["F", "12i", 0.0095, 0.3586, 0.6408]], "relaxed_in": "r²SCAN", "before_relaxation": {"source": "a calculated one from the Alexandria database", "space_group": "P-31c", "cell": {"a": 5.34, "c": 9.883}, "sites": [["Na", "2b", 0, 0, 0], ["Li", "2c", "1/3", "2/3", 0.25], ["Re", "2d", "2/3", "1/3", 0.25], ["F", "12i", 0.0124, 0.3614, 0.6414]]}}, "values": {"formation_energy_eV_per_atom": -2.721, "energy_above_hull_meV_per_atom": 11, "cohesive_energy_eV_per_atom": 4.44, "band_gap_eV": 2.69, "gap_is_direct": false, "least_direct_gap_eV": 4.57, "density_g_per_cm3": 4.78, "volume_Å3_per_atom": 12.74, "magnetic_order": "ferromagnetic", "kind_of_order_is_decided_in_this_method": false, "net_moment_μB_per_formula_unit": 3.0, "formation_energy_with_spin_orbit_eV_per_atom": -2.714, "band_gap_with_spin_orbit_eV": 2.32, "dimensions_of_bonding": 3, "is_polar": false, "nearest_neighbours_Å": {"Re–F": 1.96, "Li–F": 2.03, "Na–F": 2.3}, "neighbours": {"Na": "6 F at 2.30 Å [NaF₆ octahedron]", "Li": "6 F at 2.03 Å [LiF₆ octahedron, angles 80 to 95°]", "Re": "6 F at 1.96 Å [ReF₆ octahedron, angles 83 to 94°]", "F": "1 Re at 1.96 Å, 1 Li at 2.03 Å and 1 Na at 2.30 Å"}, "shortest_distances_of_other_pairs_Å": {"Li–Re": 3.02, "Na–Li": 3.87, "Na–Re": 3.87}, "lowest_mixture_of_other_formulas": [{"formula": "Li2ReF6", "space_group": "P4_2/mnm", "share_of_atoms": 0.5, "formation_energy_eV_per_atom": -2.754, "structure_is_from": "OQMD"}, {"formula": "Na2ReF6", "space_group": "P4_2/mnm", "share_of_atoms": 0.5, "formation_energy_eV_per_atom": -2.711, "structure_is_from": "OQMD"}], "energy_above_that_mixture_meV_per_atom": 11}, "notes_on_the_results": {"notes": ["The lowest orders that were compared lie within 1 meV per magnetic atom of each other, so in this method the crystal would order only below about 10 K, if at all, unless other pairs of spins couple more strongly.", "Through its 6 F, Na shares corners with 6 Li and 6 Re. Through its 6 F, Li shares edges with 3 Re, and corners with 6 Na. Through its 6 F, Re shares edges with 3 Li, and corners with 6 Na.", "The magnetic order is undecided, since the lowest states are too close to rank with confidence.", "The band gap runs from the top of the valence bands at Γ in the majority spin to the bottom of the conduction bands at Γ in the other. The least direct gap within one spin lies at Γ.", "Without a U, the gap in r²SCAN of a compound with moments on an open d shell can be several times too narrow."]}, "run_times": {"relaxation_and_ground_state": ["The learned potential PET-MAD, first guess at the structure, which DFT may not use (18 atoms): 10 s on 4 vCPUs (AMD EPYC).", "r²SCAN single point, 5 runs: from 11 s (18 atoms, 32 k-points, light settings) to 23 s (36 atoms, 16 k-points, spin-polarised, light settings) on 4 vCPUs (Intel Xeon), summing to 84 s.", "r²SCAN single point, 5 runs (spin-polarised): from 4 s (36 atoms, 16 k-points, light settings) to 12 s (18 atoms, 196 k-points) on 16 vCPUs, summing to 34 s.", "r²SCAN relaxation (18 atoms, 48 k-points, spin-polarised, 6 steps): 5 s on 16 vCPUs (AMD EPYC).", "r²SCAN single point with band energies, 2 runs (18 atoms, 196 k-points, spin-polarised): 6 s (bands at 53 k-points) and 20 s (bands at 54 k-points) on 16 vCPUs.", "r²SCAN single point with band energies (18 atoms, 32 k-points, bands at 13 k-points, spin-polarised): 21 s on 4 vCPUs (Intel Xeon).", "r²SCAN+SOC single point with band energies, 2 runs (18 atoms, 32 k-points): 5 s (bands at 13 k-points) and 16 s (with a search for the band edges over many further k-points) on 16 vCPUs.", "Together these used 31 vCPU-minutes."]}}